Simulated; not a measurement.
{"formula": "CaCr2O4", "space_group": "Pmmn", "property": "electric field gradients and quadrupole couplings", "method": {"name": "r²SCAN+U (U = 1 eV on Cr)", "program": "dft", "known_error": "In our tests on 74 crystals, none a known magnet or with a U, 83 quadrupole couplings lay typically 10% from the measured ones, but small ones can be far off, and in four salts with nearly degenerate d orbitals Fe's Mössbauer splittings were mostly 1.6 to 3 times too large."}, "notes": ["The gradients are for atoms at rest. Vzz is the tensor's principal value of largest size. A coupling is the size of eQVzz/h, for the isotope's tabulated quadrupole moment Q (Stone, IAEA, INDC(NDS)-0833, 2021). A site's number counts its element's sites in the structure's order.", "The gradients are those of the magnetic state, whose order, uneven filling of the orbitals or slight distortion can give a site a gradient or an asymmetry that the structure's symmetry forbids. Where it makes a site's atoms differ, the largest is given. An NQR line leaves out the hyperfine field of that order, which would split it.", "The remaining notes are on the crystal's structure and ground state.", "A real form can lie above another if it is made at high pressure or temperature. DFT can also misrank two forms, as r²SCAN puts rutile above anatase, and hcp Co above bcc.", "In our tests on oxides, the gap in r²SCAN with a U missed measured ones by 0.5 eV on average, and was about as often too wide as too narrow.", "r²SCAN+U can choose the wrong magnetic order, or give one to a crystal that really has none."], "caution": "Some of these results are doubtful; see the notes after them.", "values": {"sites": {"Ca1": {"Vzz_1e21_V_per_m2": -4.38, "asymmetry": 0.57, "isotope": "43Ca", "quadrupole_coupling_size_MHz": 4.32, "highest_NQR_line_MHz": 0.896}, "Ca2": {"Vzz_1e21_V_per_m2": -5.12, "asymmetry": 0.59, "isotope": "43Ca", "quadrupole_coupling_size_MHz": 5.05, "highest_NQR_line_MHz": 1.04}, "Cr1": {"Vzz_1e21_V_per_m2": 3.13, "asymmetry": 0.52, "isotope": "53Cr", "quadrupole_coupling_size_MHz": 11.4, "highest_NQR_line_MHz": 5.94}, "Cr2": {"Vzz_1e21_V_per_m2": -3.15, "asymmetry": 0.13, "isotope": "53Cr", "quadrupole_coupling_size_MHz": 11.4, "highest_NQR_line_MHz": 5.72}, "O1": {"Vzz_1e21_V_per_m2": -1.35, "asymmetry": 0.24, "Vzz_axis": "along b", "isotope": "17O", "quadrupole_coupling_size_MHz": 0.838, "highest_NQR_line_MHz": 0.249}, "O2": {"Vzz_1e21_V_per_m2": -1.69, "asymmetry": 0.68, "Vzz_axis": "at 55° to its shortest bond (to Cr)", "isotope": "17O", "quadrupole_coupling_size_MHz": 1.05, "highest_NQR_line_MHz": 0.293}, "O3": {"Vzz_1e21_V_per_m2": -0.89, "asymmetry": 0.88, "Vzz_axis": "at 50° to its shortest bond (to Cr)", "isotope": "17O", "quadrupole_coupling_size_MHz": 0.55, "highest_NQR_line_MHz": 0.148}}}, "structure": {"origin_choice": 2, "cell": {"a": 5.852, "b": 11.034, "c": 5.075}, "sites": [["Ca", "2a", 0.25, 0.25, 0.1488], ["Ca", "2b", 0.25, 0.75, 0.4619], ["Cr", "4c", 0, 0, 0], ["Cr", "4e", 0.25, 0.0088, 0.5101], ["O", "4e", 0.25, 0.0985, 0.8439], ["O", "4e", 0.25, 0.5881, 0.18], ["O", "8g", 0.0031, 0.6006, 0.6647]], "relaxed_in": "r²SCAN+U (U = 1 eV on Cr)", "starting_structure": "a measured one from the Crystallography Open Database"}, "ground_state": {"method": "r²SCAN+U", "program": "dft", "energy_above_hull_meV_per_atom": 11, "magnetic_order": "antiferromagnetic"}, "notes_on_the_results": {"notes": ["By Löwdin's projections, O1's p orbital along the axis of Vzz holds 1.71 electrons, and the two across it 1.67 each on average; O2's p orbital along the axis of Vzz holds 1.71 electrons, and the two across it 1.67 each on average; O3's p orbital along the axis of Vzz holds 1.70 electrons, and the two across it 1.68 each on average. These counts move charge from anions to cations, so they compare only between sites with like neighbours, and to about 0.03 electron. In our tests an imbalance of under 0.2 electron followed the gradient poorly.", "Where the asymmetry is near 1, Vzz's sign and axis say little.", "The remaining notes are on the crystal's structure and ground state.", "The crystal lies 11 meV per atom above another structure of this formula, a measured one (COD 2002210) in space group Pnma."]}, "run_times": {"this_property": ["r²SCAN+U single point with electric field gradients (56 atoms, 60 k-points, spin-polarised): 78 s on 16 vCPUs (AMD EPYC).", "r²SCAN+U single point (56 atoms, 60 k-points, spin-polarised): 92 s on 16 vCPUs (AMD EPYC).", "Together these used 45 vCPU-minutes."]}}